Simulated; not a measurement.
{"material": "amorphous Al₃₃Si₃₁Hf₂₄Mg₁₂ oxide", "nominal_atomic_percent": {"Al": 12.15, "Hf": 8.84, "Mg": 4.42, "O": 63.17, "Si": 11.42}, "how_its_cells_were_made": "The learned potential PET-MAD-S 1.6 cooled 6 melts of about 99 atoms (starting temperature 4100 to 4400 K) at 91 to 96 K/ps, with its pressure corrected to DFT's, to 45% of their starting temperature, and then to 300 K in a few ps. VASP, in r²SCAN+rVV10 without spin, then relaxed each glass's atoms and volume at 0 K. Springs kept the hot anions from pairing. So fast a quench leaves more disorder than a real glass has, and the composition may really crystallise or unmix.", "cell": "Number 5 of 6. One cell's values scatter about the glass's.", "atoms_in_the_cell": {"Al": 12, "Hf": 9, "Mg": 4, "O": 64, "Si": 12}, "structure": {"method": "A learned potential's quench, last relaxed in r²SCAN+rVV10 by our DFT code.", "cubic_cell_side_angstrom": 10.614, "positions_angstrom": {"Al": [[4.4, 6.6, 4.47], [7.65, 8.0, 7.4], [6.83, 4.78, 3.26], [2.59, 2.78, 6.0], [10.48, 9.17, 2.88], [1.98, 5.75, 6.21], [2.45, 4.53, 3.38], [10.2, 3.09, 2.21], [1.91, 2.0, 9.39], [7.94, 0.79, 6.94], [5.51, 8.35, 2.04], [8.59, 7.68, 0.92]], "Hf": [[2.15, 1.24, 3.44], [7.99, 4.2, 7.63], [2.78, 7.87, 9.14], [4.14, 0.11, 0.48], [10.34, 6.34, 3.47], [7.69, 0.43, 1.33], [5.34, 9.96, 5.39], [9.39, 2.11, 9.69], [7.52, 7.7, 4.09]], "Mg": [[4.54, 0.58, 8.09], [6.21, 6.91, 9.83], [1.33, 4.7, 8.68], [9.97, 9.27, 6.12]], "O": [[2.07, 6.58, 7.75], [4.63, 6.99, 8.62], [8.09, 6.34, 10.52], [6.78, 6.36, 7.59], [3.96, 1.52, 2.3], [4.84, 4.64, 10.6], [8.66, 9.96, 7.83], [5.06, 7.02, 0.85], [6.04, 6.16, 4.07], [9.33, 7.59, 7.13], [5.88, 9.85, 1.08], [3.19, 9.27, 1.48], [4.0, 7.65, 3.13], [8.86, 0.43, 5.49], [2.78, 3.05, 4.25], [7.08, 4.57, 1.56], [9.99, 7.58, 1.9], [8.44, 5.8, 3.56], [8.7, 10.39, 2.94], [2.72, 6.37, 10.48], [3.71, 10.13, 6.58], [9.41, 2.37, 3.66], [1.79, 4.1, 6.76], [4.0, 9.64, 9.41], [5.42, 1.02, 4.42], [0.72, 4.68, 3.19], [8.68, 9.23, 0.12], [2.36, 1.07, 7.99], [9.52, 8.25, 4.32], [0.46, 10.06, 1.5], [4.19, 2.47, 6.65], [2.88, 5.74, 4.69], [4.64, 5.09, 6.58], [7.07, 8.63, 5.89], [8.61, 2.25, 7.72], [0.37, 6.24, 5.59], [4.67, 7.52, 5.99], [8.61, 5.26, 6.07], [2.98, 3.46, 9.28], [5.6, 3.54, 3.6], [10.04, 5.18, 8.06], [6.75, 3.47, 6.21], [8.15, 3.9, 9.75], [4.76, 1.77, 9.92], [9.11, 1.93, 1.05], [7.01, 8.56, 8.97], [5.96, 9.0, 3.7], [9.68, 4.52, 1.24], [1.35, 8.08, 3.29], [3.08, 10.0, 3.95], [6.24, 0.39, 6.98], [1.13, 2.27, 2.17], [0.5, 3.03, 9.45], [10.45, 0.43, 9.65], [5.67, 3.67, 8.44], [1.87, 1.23, 5.58], [2.15, 0.76, 0.02], [7.28, 7.83, 2.06], [7.61, 0.65, 9.82], [1.11, 9.52, 6.79], [1.26, 8.87, 9.85], [6.51, 1.7, 2.07], [0.3, 0.06, 3.95], [3.45, 5.12, 2.12]], "Si": [[2.16, 0.05, 6.71], [8.26, 4.79, 0.52], [9.45, 0.81, 4.02], [0.88, 10.25, 10.6], [8.05, 9.78, 9.33], [5.29, 3.59, 6.82], [5.16, 6.52, 7.18], [5.34, 2.02, 3.14], [4.56, 3.37, 9.64], [3.95, 5.79, 0.77], [9.82, 6.09, 6.74], [2.79, 8.74, 2.98]]}}, "density": {"method": "The volume that VASP's r²SCAN+rVV10 gave after the learned potential's quench.", "known_error": "It was 4% from the measured density (root mean square) in 45 oxide glasses and dense films.", "g_per_cm3": 4.7}, "thermal_conductivity": {"method": "Calculated by the harmonic theory of Allen and Feldman, in r²SCAN+rVV10 without spin, by our plane-wave PAW DFT code. That relaxed the cell's atoms again at its volume, to 0.003 eV/Å, and found its force constants by perturbation theory, at 500 eV and Γ. They were interpolated to 4×4×4 wavevectors, with the long-ranged forces of the Born charges. A mode's diffusivity sums its couplings to the others by the heat flux, and we gave that sum's delta function a Gaussian's standard deviation of 1.4 meV, which is four spacings of the lower half of the modes. The modes have Bose–Einstein statistics, and the structure is frozen at every temperature. Anharmonicity, the long free paths of sound waves, any electrons' heat and a film's interfaces are left out.", "known_error": "It usually reads low, and it failed its check on films. For about 55 bulk oxide glasses at room temperature, it gave a median 0.8 of the measured value, and 0.65 to 1.1 for eight in ten. About a quarter of those were measured as diffusivities, which we multiplied by our own heat capacities. For 19 oxide and nitride films the median was 0.8 too, but that range was 0.5 to 1.6, and it predicted the changes between one laboratory's films no better than assuming none. In–Zn and In–Ga–Zn oxides read 0.45 to 0.75, and no oxide of Hf or Zr could be checked. Other temperatures are nearly unchecked, and the cold values can be much lower still, as Si₃N₄'s was at 100 K.", "at_300_k_w_per_m_k": 0.844, "along_x_y_and_z_at_300_k_w_per_m_k": [0.861, 0.831, 0.84], "by_temperature_w_per_m_k": {"100 K": 0.386, "150 K": 0.557, "200 K": 0.683, "250 K": 0.775, "300 K": 0.844, "400 K": 0.935, "500 K": 0.99, "600 K": 1.03}}, "dielectric_response": {"method": "Perturbation theory in r²SCAN+rVV10 by our DFT code, on a shifted 2×2×2 mesh, with the ions' part from the harmonic modes at Γ. One soft mode can dominate that part in a cell.", "known_error": "These weren't themselves checked against measurements. In 356 oxide cells both constants were a median 2% above those of a method in VASP, whose static constant erred by about 25% against measured oxides. That one was 1.6 to 1.8 times too high for five of nine films with much La or Zr, and only 0.4 to 0.6 of the four highest measured constants, those of Nb₂O₅, SrTa₂O₆, LaLuO₃ and a bismuth borate.", "electronic_dielectric_constant": 3.05, "static_dielectric_constant": 10.5, "mean_born_charges_e": {"Al": 2.89, "Hf": 4.56, "Mg": 2.17, "O": -1.93, "Si": 3.27}}, "run_times": ["r²SCAN+rVV10 relaxation, perturbation theory with a field and Allen–Feldman sums in our DFT code (101 atoms): 505 s on 16 vCPUs (AMD EPYC)."]}